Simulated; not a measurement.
{"formula": "PtP2O6F2", "space_group": "P-3", "property": "Seebeck coefficient against doping and temperature", "of": {"carriers": "holes"}, "method": {"name": "Boltzmann equation at a constant relaxation time, on HSE06's bands with spin–orbit coupling, as our own script fitted them to its levels and r²SCAN's", "program": "The DFT code and BoltzTraP2 26.3.1", "known_error": "In our only tests with gaps over 1 eV in r²SCAN, on three oxides and TiCoSb, whose gaps reach 2.2 eV, it fell short of all 14 measured coefficients, typically by a third."}, "notes": ["BoltzTraP2 interpolated the bands from 70 k-points that symmetry leaves distinct, and misses further points near the edges by about 1 meV.", "Each mass is that of one parabolic band with as many holes and the same conductivity or Seebeck coefficient.", "The values without an axis are for grains of all orientations side by side.", "While one sign of carrier conducts, the coefficient depends on how the relaxation time changes with energy, and not on its length. The second set of values has scattering in proportion to the density of states, which in doped crystals missed measurements by more, nearly always falling short, and sometimes had the wrong sign.", "Doping only moves the Fermi level in the static crystal's bands, which is crude at 10²¹ per cm³. Phonon drag and polarons are left out, and whether the crystal can be so doped or so heated isn't calculated.", "The remaining notes are on the crystal's structure and ground state.", "In our tests on compounds of Rh, Ir, Pd, Pt or Au with oxygen or a halogen, the gap in r²SCAN+rVV10 was typically 30 to 50% narrower than HSE06's, which may itself be too wide."], "caution": "Some of these results are doubtful; see the notes after them.", "structure": {"cell": {"a": 4.797, "c": 6.79}, "sites": [["Pt", "1a", 0, 0, 0], ["P", "2d", "1/3", "2/3", 0.2314], ["O", "6g", 0.0373, 0.3489, 0.1751], ["F", "2d", "1/3", "2/3", 0.4581]], "relaxed_in": "r²SCAN+rVV10", "starting_structure": "a calculated one from the Alexandria database"}, "values": {"net_doping_per_cm3": [1e+18, 1e+19, 1e+20, 1e+21], "seebeck_coefficient_microvolt_per_K": {"300 K": [844, 646, 448, 249], "600 K": [875, 677, 478, 278], "900 K": [885, 687, 489, 288]}, "seebeck_coefficient_with_scattering_by_density_of_states_microvolt_per_K": {"300 K": [926, 728, 530, 337], "600 K": [958, 760, 561, 360], "900 K": [947, 749, 550, 348]}, "seebeck_coefficient_by_axis_microvolt_per_K": {"a": {"300 K": [862, 663, 465, 266], "600 K": [886, 688, 489, 288], "900 K": [892, 694, 496, 294]}, "c": {"300 K": [782, 584, 384, 180], "600 K": [798, 600, 401, 196], "900 K": [809, 610, 412, 208]}}, "conductivity_over_relaxation_time_1e18_per_ohm_m_s": {"300 K": [0.0017, 0.017, 0.17, 1.6], "600 K": [0.0014, 0.014, 0.14, 1.4], "900 K": [0.0013, 0.013, 0.13, 1.3]}, "conductivity_over_relaxation_time_by_axis_1e18_per_ohm_m_s": {"a": {"300 K": [0.002, 0.02, 0.2, 1.9], "600 K": [0.0019, 0.019, 0.19, 1.9], "900 K": [0.0018, 0.018, 0.18, 1.8]}, "c": {"300 K": [0.0011, 0.011, 0.11, 0.95], "600 K": [0.00052, 0.0052, 0.052, 0.47], "900 K": [0.00034, 0.0034, 0.034, 0.31]}}, "fermi_level_below_the_valence_band_top_eV": {"300 K": [-0.21, -0.15, -0.09, -0.03], "600 K": [-0.45, -0.33, -0.21, -0.08], "900 K": [-0.69, -0.51, -0.33, -0.15]}, "conductivity_mass_in_electron_masses": {"300 K": [17, 17, 17, 18], "600 K": [20, 20, 20, 20], "900 K": [21, 21, 21, 21]}, "seebeck_mass_in_electron_masses": {"300 K": [15, 15, 15, 14], "600 K": [9.6, 9.6, 9.6, 9.2], "900 K": [6.9, 6.9, 6.9, 6.6]}, "highest_power_factor_over_relaxation_time_1e10_W_per_m_K2_s": {"300 K": 9.9, "600 K": 11, "900 K": 11}, "doping_at_that_power_factor_per_cm3": {"300 K": 1e+21, "600 K": 1e+21, "900 K": 1e+21}, "seebeck_coefficient_at_that_power_factor_microvolt_per_K": {"300 K": 249, "600 K": 278, "900 K": 288}, "gap_of_these_bands_eV": 4.4}, "ground_state": {"method": "r²SCAN+rVV10", "program": "dft", "energy_above_hull_meV_per_atom": 0, "magnetic_order": "none"}, "notes_on_the_results": {"notes": ["The holes are so heavy that they may hop rather than move in bands, which the calculation assumes.", "The bands are r²SCAN's, corrected by a fit to HSE06's own levels at 51 k-points. Near the edges the fit misses a point that is left out of it by about 1 meV, on average.", "The bands have a gap of 4.40 eV, against a gap of 2.94 eV in r²SCAN with spin–orbit coupling.", "Within 0.3 eV of their top, the valence bands have maxima at a point near k = (0.5, −0.31, 0.18) (2 valleys). Here k is in the reciprocal axes of the conventional cell. Valleys with a barrier of under 15 meV between them count as one.", "The highest power factor is sought among the dopings of 10¹⁷ to 10²¹ per cm³ that give the coefficient the carriers' own sign, and leave the Fermi level within 0.5 eV of the gap. At 300, 600 and 900 K it is still rising at one of those limits."]}, "run_times": {"this_property": ["r²SCAN single point, 2 runs (11 atoms): 8 s (81 k-points) and 12 s (294 k-points) on 4 vCPUs (AMD EPYC).", "r²SCAN single point with band energies, 3 runs (11 atoms, 81 k-points): from 9 s (bands at 30 k-points) to 15 s (bands at 90 k-points) on 4 vCPUs (AMD EPYC), summing to 35 s.", "r²SCAN+SOC single point with band energies, 4 runs (11 atoms, 81 k-points): from 4 s (bands at 18 k-points) to 10 s (bands at 8 k-points) on 16 vCPUs, summing to 28 s.", "Gaussian-process model of a hybrid's correction to the bands, 3 runs: 1 s each on 4 vCPUs (AMD EPYC), summing to 3 s.", "HSE06+SOC single point with band energies, 2 runs (11 atoms, 36 k-points, light settings): 75 s (bands at 19 k-points) and 1.9 min (bands at 24 k-points) on 16 vCPUs (Intel Xeon).", "BoltzTraP2, band interpolation and Boltzmann transport (11 atoms, 5 bands, 70 irreducible k-points): 5 s on 4 vCPUs (AMD EPYC).", "BoltzTraP2, band interpolation and search for valleys (11 atoms, 5 bands, 70 irreducible k-points): 3 s on 4 vCPUs (AMD EPYC).", "Together these used 62 vCPU-minutes."]}}